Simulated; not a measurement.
{"formula": "BaGd2ZnO5", "space_group": "Pnma", "property": "effective masses", "method": {"name": "r²SCAN without spin–orbit coupling or phonons, as the bare bands' conductivity masses, averaged over each edge's carriers at 300 K", "program": "The DFT code and BoltzTraP2 26.3.1", "known_error": "We have no test on magnets, whose masses depend strongly on the functional."}, "notes": ["A carrier's mass is the harmonic mean over directions.", "The distance to the next band is the least at one k-point, among the states within 0.1 eV of the edge.", "Spin–orbit coupling on its heavy atoms can change the masses markedly.", "The moments are held in their order, which a real crystal may have lost at 300 K. Another order, even of nearly the same energy, can halve or double a heavy mass.", "The remaining notes are on the crystal's structure and ground state.", "The gap in r²SCAN is typically 20 to 30% too narrow, by our tests.", "r²SCAN can choose the wrong magnetic order, or give one to a crystal that really has none."], "caution": "The crystal's structure or ground state is in some doubt; see the notes after the results.", "structure": {"cell": {"a": 12.468, "b": 5.768, "c": 7.15}, "sites": [["Ba", "4c", 0.0998, 0.25, 0.0764], ["Gd", "4c", 0.2075, 0.25, 0.6189], ["Gd", "4c", 0.4254, 0.25, 0.8987], ["Zn", "4c", 0.3498, 0.25, 0.3087], ["O", "4c", 0.4006, 0.25, 0.5699], ["O", "8d", 0.0654, 0.5049, 0.668], ["O", "8d", 0.2248, 0.0035, 0.3551]], "relaxed_in": "r²SCAN", "starting_structure": "a measured one from the Crystallography Open Database"}, "values": {"electron_mass_mₑ": 1.2, "electron_masses_by_direction_mₑ": {"along b": 0.95, "along c": 1.0, "along a": 2.5}, "electron_density_of_states_mass_mₑ": 1.1, "effective_density_of_conduction_states_at_300_K_per_cm3": 2.9e+19, "conduction_bottom_at": "Γ", "distance_to_the_next_conduction_band_of_its_spin_eV": 0.11, "hole_mass_mₑ": 1.1, "hole_masses_by_direction_mₑ": {"along b": 0.63, "along a": 1.0, "along c": 12}, "hole_density_of_states_mass_mₑ": 1.8, "effective_density_of_valence_states_at_300_K_per_cm3": 6.2e+19, "valence_top_at": "Γ", "distance_to_the_next_valence_band_of_its_spin_eV": 0.0}, "ground_state": {"method": "r²SCAN", "program": "dft", "energy_above_hull_meV_per_atom": 0, "magnetic_order": "antiferromagnetic", "kind_of_order_is_decided_in_this_method": false}, "notes_on_the_results": {"notes": ["The remaining notes are on the crystal's structure and ground state.", "The magnetic order is undecided, since the lowest states are too close to rank with confidence."]}, "run_times": {"this_property": ["r²SCAN single point with band energies, 8 runs (36 atoms, 80 k-points, spin-polarised): from 78 s (bands at 28 k-points) to 6.0 min (bands at 124 k-points) on 16 vCPUs, summing to 31 min.", "BoltzTraP2, band interpolation and Boltzmann transport (36 atoms, 12 bands, 398 irreducible k-points): 5 s on 4 vCPUs (AMD EPYC).", "Together these used 8.3 vCPU-hours."]}}